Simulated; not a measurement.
{"formula": "C12H10Cl2N6O8", "space_group": "P-1", "property": "band gap", "method": {"name": "HSE06, without phonons or spin–orbit coupling, but for the values that name the coupling", "program": "dft", "known_error": ""}, "notes": ["Coordinates of k are in the reciprocal axes of the conventional cell."], "values": {"band_gap_eV": 2.98, "gap_type": "indirect, but nearly direct", "valence_top_at": "zone-boundary point k = (0.5, 0, 0)", "conduction_bottom_at": "zone-boundary point k = (0.5, 0, 0.5)", "least_direct_gap_eV": 2.99, "least_direct_gap_at": "zone-boundary point k = (0.5, 0, 0)", "band_gap_with_spin_orbit_eV": 2.99}, "structure": {"cell": {"a": 5.406, "b": 8.479, "c": 8.635, "alpha": 86.99, "beta": 87.43, "gamma": 84.06}, "sites": [["C", "2i", 0.0793, 0.3971, 0.164], ["C", "2i", 0.1086, 0.2339, 0.1551], ["C", "2i", 0.1184, 0.5332, 0.7468], ["C", "2i", 0.2347, 0.7914, 0.6713], ["C", "2i", 0.2786, 0.6284, 0.6646], ["C", "2i", 0.3779, 0.9025, 0.5792], ["H", "2i", 0.0202, 0.9763, 0.7737], ["H", "2i", 0.1475, 0.4053, 0.7402], ["H", "2i", 0.2101, 0.4666, 0.1001], ["H", "2i", 0.2525, 0.1708, 0.0847], ["H", "2i", 0.4342, 0.5789, 0.5941], ["O", "2i", 0.0656, 0.8371, 0.1445], ["O", "2i", 0.3492, 0.6823, 0.3058], ["O", "2i", 0.421, 0.6925, 0.0331], ["O", "2i", 0.4654, 0.9185, 0.1763], ["N", "2i", 0.0456, 0.8546, 0.7628], ["N", "2i", 0.263, 0.0478, 0.5476], ["N", "2i", 0.3889, 0.1488, 0.4662], ["Cl", "2i", 0.3282, 0.7819, 0.1652]], "relaxed_in": "r²SCAN+rVV10", "starting_structure": "a measured one from the Crystallography Open Database"}, "ground_state": {"method": "r²SCAN+rVV10", "program": "dft", "energy_above_hull_meV_per_atom": 697, "band_gap_eV": 1.67, "magnetic_order": "none"}, "notes_on_the_results": {"notes": ["The gap with spin–orbit coupling is HSE06's, plus the 0.01 eV that the coupling adds to the gap in r²SCAN on this structure.", "The remaining notes are on the crystal's structure and ground state.", "Its volume ends 6% smaller than in the measured structure from which it began. The calculation leaves out thermal and zero-point expansion."]}, "run_times": {"this_property": ["HSE06 single point with band energies (38 atoms, 32 k-points, bands at 4 k-points): 26 s on 32 vCPUs (AMD EPYC).", "r²SCAN single point, 2 runs (38 atoms): 6 s (24 k-points) and 15 s (112 k-points) on 16 vCPUs (AMD EPYC).", "r²SCAN single point with band energies, 2 runs (38 atoms, 24 k-points): 15 s (bands at 30 k-points) and 24 s (bands at 108 k-points) on 16 vCPUs (Intel Xeon).", "r²SCAN+SOC single point with band energies (38 atoms, 24 k-points, with a search for the band edges over many further k-points): 15 s on 16 vCPUs (AMD EPYC).", "Together these used 34 vCPU-minutes.", "Of these, the runs added for a study of the band edges with spin–orbit coupling (methods run: r²SCAN, r²SCAN+SOC) used 20 vCPU-minutes.", "A calculation may also rest on runs that weren't added for it."]}}